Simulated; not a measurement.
{"formula": "YAgSi", "space_group": "Pnma", "property": "orbital make-up of the electronic states", "method": {"name": "r²SCAN, with Löwdin's projections of the states", "program": "our DFT code", "known_error": "In our tests on 61 crystals, our DFT code and VASP agreed within 0.05 eV on a centre and 1 point on a share nine times in ten, but another choice of orbitals often changes a share by 10 to 60% of itself, and typically moves a centre by 0.1 eV, or by 0.3 for an early metal's d and 0.7 for a metal's p."}, "notes": ["Our DFT code projects the states on free atoms' orbitals, made orthogonal by Löwdin's method, and our own script averages over energy, so counts and shares are approximate.", "A shell's centre is the mean energy of the middle 80% of its filled states, over all its element's atoms, and its marks are the means around their 10% and 90% points. Its count includes its share of the bonds, so a formally empty shell has one too.", "Energies are from the Fermi level, and states are counted down to −12 eV, or −17 for Y 4d and Si 3p. A shell may have gaps between its marks, so its centre is a mean and needn't be a level. Weight in a distant band can pull a mark far out, and the centre too.", "Densities of states are of both spins, and are converged to about 5%, except beside narrow peaks and in dips. Those at the Fermi level are averaged over about 0.1 eV, so beside a steep edge they take in its tail.", "The rest of the states lies in shells that aren't named, such as most elements' outer s, or in no orbital, as between the atoms. Most metals' empty p shells aren't projected on, so their neighbours' counts and shares take in part of that weight.", "The d shell of Y is wide enough to take in part of the neighbours' states, so its weight in the filled states and at the Fermi level can be too high."], "structure": {"cell": {"a": 7.133, "b": 4.213, "c": 8.01}, "sites": [["Y", "4c", 0.0223, 0.25, 0.1867], ["Ag", "4c", 0.1474, 0.25, 0.5606], ["Si", "4c", 0.2573, 0.25, 0.8803]], "relaxed_in": "r²SCAN", "starting_structure": "a calculated one from the Open Quantum Materials Database"}, "values": {"filled_shells": {"Y 4d": {"electrons_per_atom": 2.1, "centre_eV": -2.56, "lower_mark_eV": -7.2, "upper_mark_eV": -0.7}, "Ag 4d": {"electrons_per_atom": 9.7, "centre_eV": -5.53, "lower_mark_eV": -6.2, "upper_mark_eV": -4.3}, "Si 3p": {"electrons_per_atom": 3.4, "centre_eV": -2.55, "lower_mark_eV": -5.8, "upper_mark_eV": -0.9}}, "states_at_the_fermi_level_per_eV_per_atom": 0.12, "mean_states_per_eV_per_atom_in_ranges_from_the_fermi_level": {"−1.5 to 0 eV": 0.5, "−0.3 to 0 eV": 0.11, "0 to 0.3 eV": 0.16, "0 to 1.5 eV": 0.41}, "shares_at_the_fermi_level_percent": {"Y 4d": 67, "Si 3p": 14, "Ag 4d": 6, "the rest": 13}, "states_at_the_fermi_level_per_eV_per_atom_of_its_element": {"Y 4d": 0.24, "Ag 4d": 0.021, "Si 3p": 0.052}}, "ground_state": {"method": "r²SCAN", "program": "our DFT code", "energy_above_hull_meV_per_atom": 16, "magnetic_order": "none"}, "notes_on_the_results": {"notes": ["Within 1.5 eV of the Fermi level the density of states, per eV and atom and averaged over about 0.1 eV, is highest (0.90) at −1.20 eV. It stays above half of that from −2.43 to −0.73 eV, which reaches beyond those 1.5 eV. Within 1.5 eV of the Fermi level it is lowest (0.094) at −0.10 eV.", "The remaining notes are on the crystal's structure and ground state.", "The crystal lies 16 meV per atom above another structure of this formula, one from the Materials Project in space group P-62m."]}, "run_times": {"this_property": ["Our DFT code, r²SCAN single point with density of states (12 atoms, 225 k-points, 1,152-point k-mesh for the density of states): 44 s on 16 vCPUs (Intel Xeon)."]}}